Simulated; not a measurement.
{"formula": "YBi12O20", "space_group": "I23", "property": "surface energy and work function", "of": {"face": "(1 1 1)", "terminations": ["O (out of Bi3O7), with 3 O at 1.19 Å beneath it as cut", "Bi3O6 (out of Bi3O7), with 3 O at 0.14 Å beneath it as cut"]}, "method": {"name": "r²SCAN on a slab", "program": "dft", "known_error": "In our r²SCAN tests, work functions were 0.2 eV too low on average and up to 0.7 (37 faces of 16 crystals), and five elements' mean surface energies within 21% of measurement; compounds' are untested."}, "notes": ["The surface stress is rough: in our test on one face of a metal, it went from 0.8 to 1.9 N/m with the mesh and the thickness.", "The cut shares one plane's atoms unevenly between the two sides, and a face that ends in a whole plane can have very different values.", "The cut breaks 11.6 Bi–O (2.27 to 2.57 Å) and 0.6 Y–O (2.98 Å) bonds per nm², for the two new faces together.", "The slab's two sides differ, so its energy and stress are their means, and any pair of numbers is in the order of the terminations.", "The slab is bare and stoichiometric. A learned potential (PET-OMat) chose its cut and starting positions, from which r²SCAN relaxed it, with its middle held. A reconstruction may have been missed, and no other thickness was tried.", "The values leave out spin–orbit coupling."], "caution": "Some of these results are doubtful; see the notes after them.", "structure": {"cell": {"a": 10.213}, "sites": [["Y", "2a", 0, 0, 0], ["Bi", "24f", 0.0043, 0.1742, 0.3176], ["O", "8c", 0.1683, 0.1683, 0.1683], ["O", "8c", 0.3768, 0.3768, 0.3768], ["O", "24f", 0.0144, 0.3653, 0.7458]], "relaxed_in": "r²SCAN", "starting_structure": "a calculated one from the Materials Project", "slab": {"atoms": 132, "thickness_A": 11.8, "surface_cell": {"a": 14.44, "b": 14.44, "gamma": 60.0}}}, "values": {"mean_surface_energy_J_per_m2": 0.33, "work_function_eV": null, "mean_tensile_surface_stress_averaged_over_directions_N_per_m": 0.0, "outer_atoms_move_out_from_slab_middle_A": [{"O": 0.04}, {"O": {"least": -0.11, "greatest": 0.08}, "Bi": -0.05}]}, "ground_state": {"method": "r²SCAN", "program": "dft", "energy_above_hull_meV_per_atom": 60, "magnetic_order": "none"}, "notes_on_the_results": {"notes": ["The crystal has next to no gap, but the slab has one of 0.47 eV, and its Fermi level is taken at the middle of that. So its levels are unreliable, and aren't given as values.", "By its gap, even the slab's middle seems to have lost the crystal's carriers. So the surface energy and stress may depend on the slab's thickness, and needn't be a thick crystal's.", "Relaxing forms new O–O bonds of 1.24 Å.", "It moves O atoms by up to 2.5 Å, so the values are of a face that has rearranged, and may no longer end as it was cut.", "The crystal has no moments, but the slab lies lower with spin, which was started as parallel moments on the O atoms that had paired up. No other start was tried. It ends with a net moment of 2.0 μB. Within atomic spheres, the moments' sizes are 0.46 to 0.56 μB on 2 paired O.", "In the relaxed slab 1 O₂ lies 2.55 Å from any other atom. So the values are those of an oxygen-poor face together with molecular O₂, loose or weakly bound, which a real face may lose.", "The atoms of so soft a crystal can stay where the learned potential left them, with forces under the limit, so the outer atoms' moves are unsure.", "Another cut of this face gives 0.45 J/m², as the mean of its two sides. That slab was run only without spin, so its energy may be too high.", "The remaining notes are on the crystal's structure and ground state.", "The ground state's Fermi level lies about 0.1 eV below a gap of about 2.4 eV, with 1 hole between them for every 33 atoms. A functional without exact exchange, or a high symmetry, can spread out a carrier that the real crystal traps."]}, "run_times": {"this_property": ["The learned potential PET-OMat, first guess at the structure, which DFT may not use (33 atoms): 12 s on 4 vCPUs (AMD EPYC).", "The learned potential PET-OMat, screening and relaxations of candidate slabs, 4 runs: from 2.0 min (at most 112 atoms, 3 faces) to 7.9 min (at most 200 atoms, 6 faces) on 16 vCPUs, summing to 14 min.", "r²SCAN relaxation in a fixed cell, 2 runs (132 atoms, 9 k-points, cell with vacuum): 9 s (7 steps) and 25 s (15 steps) on one H100 GPU.", "r²SCAN relaxation in a fixed cell (132 atoms, 9 k-points, spin-polarised, cell with vacuum, 26 steps): 26 min on 32 vCPUs (Intel Xeon).", "r²SCAN single point, 3 runs (132 atoms, cell with vacuum): from 2.4 min (16 k-points) to 44 min (16 k-points, spin-polarised) on 16 vCPUs, summing to 50 min.", "r²SCAN single point, 2 runs (33 atoms): 8 s (352 k-points) and 10 s (441 k-points) on one H100 GPU.", "r²SCAN single point (132 atoms, 9 k-points, spin-polarised, cell with vacuum): 2.8 min on 32 vCPUs (Intel Xeon).", "r²SCAN single point with band energies (132 atoms, 16 k-points, bands at 14 k-points, spin-polarised, cell with vacuum): 48 min on 16 vCPUs (Intel Xeon).", "r²SCAN relaxation in a fixed cell, 2 runs (66 atoms, cell with vacuum): 1.9 min (16 k-points, 8 steps) and 2.9 min (25 k-points, 12 steps) on 16 vCPUs (AMD EPYC).", "r²SCAN single point, 3 runs: from 75 s (66 atoms, 36 k-points, cell with vacuum) to 3.7 min (66 atoms, 49 k-points, cell with vacuum) on 16 vCPUs, summing to 7.6 min.", "Together these used 49 vCPU-hours and 53 s of an H100.", "These runs were for 4 cuts of its faces together."]}}